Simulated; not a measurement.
{"film": "amorphous In–Ga oxide (In:Ga = 1:2)", "defect": "one added H", "series": "Added H atoms in amorphous In–Ga oxide (In:Ga = 1:2), from site to site", "method": "Plane-wave PAW DFT in our DFT code, at the one k-point (¼, ¼, ¼) and at the film's own fixed lattice. r²SCAN found the structures, with the middle of a smooth cutoff at 330 eV in the searches and then at 540 eV. HSE06, DD-PBE0 and HISS are single points at those structures, at 510 eV. DD-PBE0 has 1/ε∞ = 0.284 of exact exchange, by the film's calculated ε∞, and HISS is a double range-separated hybrid. An even number of electrons was relaxed without spin, and then tested for a lower magnetic state in r²SCAN, but in the hybrids only at saddles with a narrow gap. \"HSE06, relaxed\" is no single point, but has each structure converged again in HSE06. At each charge DFT relaxed starting structures about the site, and for a full shell that stayed there a learned potential proposed more. The lowest form at the site was taken, which needn't be the lowest in the cell. Where hops were searched, it then settled, step by step, into any lower minimum that it reaches with its electrons kept, either over less than 0.2 eV or, if that minimum is no hop away, by a way no higher than its lowest hop. Values are for the settled form unless they say otherwise. H was searched throughout one sphere, of radius 3.5 Å about an O, so its forms lie at different places. At +1 it's a hydroxyl. At −1 it was searched as H⁻ on metal, and separately as a hydroxyl beside two electrons that metals trap within 4.2 Å of the H, and a level takes the lower of those in each method unless it says otherwise. That second search mostly began by drawing two metals together as the O between them made way. It had no learned potential, hops or settling, so how fast its form arises is unknown, and charge 0 wasn't started from it. A formation energy has the Fermi level at the conduction edge, counts O from ½O₂ and H from ½H₂ at rest, and has Kumagai and Oba's correction for a charge's images. A level (q/q′) is the Fermi level at which those charges tie. Levels are counted from the same method's conduction edge in the perfect cell, with its atoms at rest, so a negative one is in the gap and a positive one in the band. That edge is at Γ, from a 2×2×2 mesh. Electrons that spread over more than a quarter of the atoms are the band's, and give no value. Atoms' shares and charges, lengths and harmonic wavenumbers are r²SCAN's. A free energy adds the ideal gas and three modes for each atom that comes or goes, and no other change in the film's vibrations or edges. To see whether the glass itself had relaxed, each full shell's form was undone, with any missing O put back in the best of up to 25 holes. A form one hop away wasn't, and may include such a gain. It's the end of one of the lowest few hops, and others may end lower. In, Ga and Zn count as bonded to O within 2.65, 2.35 and 2.5 Å, and to H within 2.45, 2.2 and 2.25. A bond to O is broken or made if it passes that by 0.15 Å on both sides. Coordinates are in Å from the O, the vacant site, the H or the middle of two H.", "film's_making": "The film is modelled by 8 cubic, periodic and stoichiometric cells of 180 atoms, with no surface and no hydrogen of their own. A learned potential cooled each from a melt, at 10 K/ps from 1,900 to 700 K, at no pressure. r²SCAN relaxed the cells to zero pressure, though a cube keeps a shear stress of about 1 GPa, and aged them: it put a vacancy (neutral, and +2) or a proton at each O, or a hydride beside each metal atom, relaxed, undid that and relaxed again, and kept any form that was over 0.04 eV lower with no O–O or metal–metal bond. A wider search can still find lower ones. A sputtered or ALD film isn't made so, and its structure may differ.", "known_errors": "At 34 sites r²SCAN's search was repeated with twice the effort and another seed. Of their 60 forms, 49 kept their energy within 0.05 eV. Seven came out lower, by up to 0.4 eV (about 30% of r²SCAN's gap), and four higher, by up to 0.75. Forms in five compositions were relaxed again in cells eight times as large, in r²SCAN at the lower cutoff and with no new search. Some bare vacancies then gave their electrons to the band, and fell by 0.4 to 1.5 eV (30% of r²SCAN's gap or more), so the small cell can hold forms that a film wouldn't. They were all three neutral ones whose filled level lay within 0.3 eV of the conduction edge, three of 13 from there to 0.7, and seven of nine at +1 within 0.6, but none of 13 deeper forms. With electrons kept at the defect, 39 levels moved by 0.05 eV (root mean square; 4% of that gap), and 81 formation energies by 0.06, but 20 others, in which more than five atoms move over 0.5 Å, by 0.18 (15%). At the same structures, 16 r²SCAN levels differed in VASP by 0.04 eV, and 40 formation energies by 0.07 (root mean squares; 3 and 5% of the gap). From each method's conduction edge, 29 levels lay on average 0.57 eV higher in r²SCAN than in the RPA with G₀W₀'s edge, and 0.40 higher in HSE06 (19 and 14% of G₀W₀'s gap). DD-PBE0's and HISS's differed from the RPA's by 2 and 5% of it (root mean squares), though their gaps are 17% wider. Those tests were made before the hydroxyl was searched at −1. With about twice the starts its energy stayed within 0.05 eV at 17 of 24 sites, fell at six, by up to 0.3 eV (about 25% of r²SCAN's gap), and rose at one, by 0.4. A site then also starts from the whole cell's other minima, which lowered about one in eight, by a median of 0.3 eV and up to 1.2. Others may be missed by as much. In cells eight times as large, 20 forms with two electrons trapped beside one H were relaxed again too. Five of the nine whose filled level lay over r²SCAN's conduction edge or within 0.3 eV of it gave them to the band, but none of 11 deeper ones. With their electrons kept, their levels moved by 0.05 eV (root mean square; 3% of r²SCAN's gap). With the hydroxyl, 13 r²SCAN levels differed in VASP by 0.02 eV (2% of the gap), and 11 lay on average 0.57 eV over the RPA's, HSE06's 0.36 over, DD-PBE0's 0.04 under and HISS's 0.06 over (19, 12, 1 and 2% of G₀W₀'s gap). The correction for images puts its whole charge at the H, which by a model of two point charges lowers its level by about 0.02 eV.", "lab_check": "We found no measured thermodynamic level or formation energy of this defect in an amorphous film, so those and their trends with composition are unchecked. r²SCAN and HSE06 make H a shallow donor in crystalline ZnO, In₂O₃ and β-Ga₂O₃, as H or muonium is observed to be, while DD-PBE0 and HISS put its (+1/−1) level 0.3 eV under β-Ga₂O₃'s conduction edge. In dense amorphous InGaZnO₄ each method makes the lowest H⁺ stabler than the lowest H⁻ up to the conduction edge, in all eight cells, and in HSE06 no neutral atom was stable at any of 58 sites, as measured carriers and muons imply. A hydroxyl beside two trapped electrons, which was searched after that check, is stabler than the cell's lowest H⁺ at the edge in one of them in DD-PBE0 and HISS, and in none in r²SCAN or HSE06. With no bar set, H⁻'s filled level there (at the 50 or so sites where it stood out from the valence band) was on average 27% shallower in HSE06 than a measured state that grows with H but may be OH's, and 3 to 6% deeper in HISS and DD-PBE0. Five of hydrogen's harmonic wavenumbers in crystalline ZnO and In₂O₃ were 5.3% from measured ones in r²SCAN (root mean square, with the stretches' anharmonicity taken out), which just misses our bar of 5%. HSE06's gap of amorphous InGaZnO₄ is 21% under measured ones, and DD-PBE0's and HISS's are 8 to 9% over.", "cell": {"atoms": "In24 Ga48 O108", "side_Å": 13.18, "film's_density_g/cm³": 5.82}, "site": "cell 8, site 72, an O that was chosen at random, apart from its cell's others", "cell's_gap_eV": {"r²SCAN": 1.74, "HSE06": 2.8, "DD-PBE0": 3.84, "HISS": 3.78, "HSE06, relaxed": 2.84}, "calculated_static_permittivity_in_the_correction": 12.8, "charges": [{"charge": "+1", "starting_structures": "61, of which 17 went to another place or bonding", "hydrogen_is": "a hydroxyl", "hydrogen": [{"nearest_O_Å": 1.003, "next_O_Å": 1.65, "between_those_O_Å": 2.61, "nearest_O's_metals": "Ga at 1.91 Å (5 O), Ga at 2.07 Å (5 O), In at 2.31 Å (6 O)", "Bader_charge_e": 0.62}], "from_the_chosen_site_Å": 3.32, "film's_change": {"furthest_move": "O by 0.38 Å"}, "atoms_within_3.5_Å_xyz": "H 0.00 0.00 0.00; O 0.62 -0.79 0.02; O -1.44 0.81 -0.03; Ga -2.01 -0.67 -0.98; Ga 1.54 -1.02 -1.63; Ga -0.23 -2.26 1.19; O -0.57 -0.71 -2.39; In -1.35 0.99 2.23; O 0.99 0.59 2.54; O -1.87 -2.20 0.05; In 2.50 -0.59 1.36; O -1.21 -1.16 2.38; Ga -0.99 2.77 -0.43; O -0.30 2.69 1.34; O 1.65 0.55 -2.56; O 2.83 1.42 0.85; O -0.18 2.55 -2.12; Ga -0.17 1.02 -3.16; Ga 1.52 2.41 1.73; O 1.52 -2.34 1.94; O 3.19 -1.22 -0.66", "H's_wavenumbers_cm⁻¹": [2949, 1173, 1072], "formation_energy_eV": {"r²SCAN": -0.42, "HSE06": -0.23, "DD-PBE0": 0.2, "HISS": 0.13, "HSE06, relaxed": -0.2}, "of_which_the_images'_correction_in_r²SCAN_eV": 0.11, "to_add_for_a_free_energy_eV": {"for its H, against 0.05 bar of H₂": {"100 °C": 0.44}}}, {"charge": "0", "searched_without": "any start from the hydroxyl beside trapped electrons, which with one electron may be a form too, and the lowest", "starting_structures": "2, of which 1 trapped their charge elsewhere in the film and 1 gave electrons to the conduction band", "no_form": "r²SCAN found none here, and the hybrids weren't tried."}, {"charge": "−1", "searched_as": "H⁻ on metal", "starting_structures": "45, of which 7 went to another place or bonding and 4 gave electrons to the conduction band", "hydrogen_is": "H on metal", "hydrogen": [{"nearest_O_Å": 2.398, "its_metals": "Ga at 1.65 Å (5 O), Ga at 1.87 Å (5 O)", "Bader_charge_e": -0.45}], "from_the_chosen_site_Å": 2.24, "film's_change": {"furthest_move": "O by 0.64 Å", "move_over_0.5_Å": "1 O", "bonds_made": "1 Ga–O"}, "atoms_within_3.5_Å_xyz": "H 0.00 0.00 0.00; Ga -1.52 0.56 -0.33; Ga 0.72 0.24 1.71; O -1.17 0.67 1.98; O -1.06 0.45 -2.24; O 2.23 -0.73 1.08; O 1.31 2.01 1.10; O -2.42 -1.19 0.17; O -1.04 2.59 -0.58; O -0.10 -2.98 0.10; O 0.94 -1.59 -2.46; O 0.26 -1.59 2.63; In -2.05 -1.24 2.34; O 2.92 0.52 -1.58; Ga -0.12 3.25 1.06; Ga -0.85 -1.13 -3.13", "H's_wavenumbers_cm⁻¹": [1563, 1145, 726], "highest_filled_Kohn–Sham_level_with_over_8%_on_H,_where_near_or_over_the_valence_edge_eV": {"r²SCAN": -1.32, "HSE06": -2.2, "DD-PBE0": -3.2, "HISS": -3.02, "HSE06, relaxed": -2.22}, "formation_energy_eV": {"r²SCAN": 1.52, "HSE06": 1.45, "DD-PBE0": 1.04, "HISS": 1.23, "HSE06, relaxed": 1.41}, "of_which_the_images'_correction_in_r²SCAN_eV": 0.12, "to_add_for_a_free_energy_eV": {"for its H, against 0.05 bar of H₂": {"100 °C": 0.33, "250 °C": 0.45}}}, {"charge": "−1", "searched_as": "a hydroxyl beside two trapped electrons", "starting_structures": "97, of which 25 gave electrons to the conduction band, 2 trapped their charge elsewhere in the film and 13 went to another place or bonding", "hydrogen_is": "a hydroxyl", "hydrogen": [{"nearest_O_Å": 1.003, "next_O_Å": 1.67, "between_those_O_Å": 2.65, "nearest_O's_metals": "Ga at 1.93 Å (4 O), In at 2.28 Å (7 O)", "Bader_charge_e": 0.62}], "trapped_electrons": {"of_the_highest_filled_level": "Ga with 3 O has 24% (and gains 0.77 e), Ga with 4 O has 16% (and gains 0.43 e)", "closest_of_those_metals": "Ga–Ga at 2.49 Å, against 3.21 in the perfect film"}, "from_the_chosen_site_Å": 3.24, "film's_change": {"furthest_move": "O by 3.44 Å", "move_over_0.5_Å": "4 O and 1 Ga", "bonds_broken": "6 Ga–O", "bonds_made": "2 In–O and 3 Ga–O"}, "atoms_within_3.5_Å_xyz": "H 0.00 0.00 0.00; O -0.90 0.40 0.19; O 1.37 -0.95 -0.02; Ga -2.10 -1.10 -0.11; In -0.57 0.88 2.40; Ga 0.64 -2.33 1.13; O -0.22 -1.24 2.45; O 0.51 2.45 1.29; Ga -0.11 2.81 -0.42; O -1.06 -2.70 0.19; Ga 2.48 -1.16 -1.47; O 0.62 2.35 -2.07; O -2.46 -0.97 -1.87; Ga 0.57 0.73 -3.12; O 1.86 0.55 2.66", "H's_wavenumbers_cm⁻¹": [2991, 1191, 1039], "trapped_electrons'_Kohn–Sham_level_eV": {"r²SCAN": -1.06, "HSE06": -1.76, "DD-PBE0": -2.71, "HISS": -2.42, "HSE06, relaxed": -1.82}, "formation_energy_eV": {"r²SCAN": 1.25, "HSE06": 1.07, "DD-PBE0": 0.65, "HISS": 0.8, "HSE06, relaxed": 1.03}, "of_which_the_images'_correction_in_r²SCAN_eV": 0.1, "to_add_for_a_free_energy_eV": {"for its H, against 0.05 bar of H₂": {"100 °C": 0.44}}, "relaxed_at_+1,_in_r²SCAN_at_the_lower_cutoff": {"over_the_form_given_at_+1_eV": 2.62, "film's_furthest_atom_from_its_first_place_Å": 3.5}}], "level_(+1/−1)_from_the_conduction_edge_eV": {"r²SCAN": 0.83, "HSE06": 0.65, "DD-PBE0": 0.22, "HISS": 0.33, "HSE06, relaxed": 0.61}, "that_level_with_each_form_at_−1_eV": {"searched as H⁻ on metal": {"r²SCAN": 0.97, "HSE06": 0.84, "DD-PBE0": 0.42, "HISS": 0.55, "HSE06, relaxed": 0.8}, "searched as a hydroxyl beside two trapped electrons": {"r²SCAN": 0.83, "HSE06": 0.65, "DD-PBE0": 0.22, "HISS": 0.33, "HSE06, relaxed": 0.61}}, "stable_charge_at_the_conduction_edge,_before_any_hop": {"r²SCAN": "+1", "HSE06": "+1", "DD-PBE0": "+1", "HISS": "+1", "HSE06, relaxed": "+1"}, "those_methods_agree_on_it": true, "notes": ["In the second form at −1, the film doesn't go back once the defect is undone, but in r²SCAN stays 3.22 eV over where it began."], "note_on_the_runs": "A run of rough relaxations has up to four, with the time of all and the steps of the longest.", "run_times": ["rough r²SCAN relaxations of a search, in our DFT code, 31 runs (180 to 181 atoms): 42 to 550 s each on 8 vCPUs (AMD EPYC).", "relaxations with a learned potential, and not DFT, 2 runs (181 atoms): 6 s each on one shared H100.", "r²SCAN relaxation and single point, in our DFT code, 5 runs (180 to 181 atoms): 180 to 830 s each on 8 vCPUs (AMD EPYC, Intel Xeon).", "single points in HSE06, DD-PBE0, HISS, with the search for lower states, in our DFT code, 3 runs (181 atoms): 44 to 48 s each on one H100.", "HSE06 relaxation and single point, in our DFT code, 3 runs (181 atoms): 24 to 32 s each on one H100.", "r²SCAN force constants by finite differences, in our DFT code, 3 runs (181 atoms): 267 to 668 s each on 8 vCPUs (AMD EPYC, Intel Xeon).", "rough r²SCAN relaxations of a search, in our DFT code, 29 runs (180 to 181 atoms): 169 to 3,286 s each on 4 vCPUs (AMD EPYC, Intel Xeon).", "the molecule H₂ in each method, in our DFT code (2 atoms): 43 s on one H200.", "single points in HSE06, DD-PBE0, HISS, with the search for lower states, in our DFT code (180 atoms): 38 s on one H200.", "HSE06 relaxation and single point, in our DFT code (180 atoms): 19 s on one H200.", "single points in r²SCAN, HSE06, DD-PBE0, HISS, with the search for lower states, in our DFT code (180 atoms): 131 s on one H200.", "single points in HSE06, with the search for lower states, in our DFT code (180 atoms): 2,797 s on 32 vCPUs (Intel Xeon)."]}